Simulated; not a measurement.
{"formula": "CrOCl", "space_group": "Pmmn", "property": "each d shell's own U and V, and the gap and moments with them", "method": {"name": "linear response for U and V, starting from the crystal as relaxed in r²SCAN+U+rVV10 (U = 1 eV on Cr)", "program": "dft", "settings": {"element": "Cr"}, "run_in": "PBEsol+U+V", "as_run": ["The DFT code calculated U and V by linear response in PBEsol, in the ground state's magnetic order and with no atom moved, and repeated that until they were self-consistent."], "by_quantity": ["band gap, spin moment of Cr: PBEsol with its own U and V"], "in_general": "U, the repulsion within a d shell, and V, that with the ligands' p shells, come from their occupations' response to shifted levels, self-consistently in PBEsol, on the ground state's structure and magnetic order. A U belongs to its functional and orbitals, here the 2+ ions'. Gaps missed measured ones by 0.7 eV on average. A 3d oxide's valence top can be falsely O p, as in LiCoO₂. The DFT code calculates the states, their responses and each U and V. Our own scripts take means, gaps and orbitals' shares from its outputs, and the middle of any V that it gives only as a range.", "caveats": ["U and V are calculated, but the orbitals on which they act were chosen here partly for giving gaps nearer to some measured ones, perhaps including this crystal's."]}, "notes": ["The DFT code calculated U and V by linear response in PBEsol, in the ground state's magnetic order and with no atom moved, and repeated that until they were self-consistent."], "structure": {"origin_choice": 2, "cell": {"a": 3.19, "b": 3.858, "c": 7.706}, "sites": [["Cr", "2a", 0.25, 0.25, 0.1091], ["O", "2b", 0.25, 0.75, 0.0538], ["Cl", "2b", 0.25, 0.75, 0.6713]], "relaxed_in": "r²SCAN+U+rVV10 (U = 1 eV on Cr)", "starting_structure": "a calculated one from the Materials Project"}, "values": {"mean_U_by_linear_response_in_eV": 6.08, "mean_V_to_the_ligands_by_linear_response_in_eV": 0.68, "band_gap_by_PBEsol+U+V_in_eV": 2.42, "largest_moment_of_an_atom_by_PBEsol+U+V_in_μB": 2.53, "d_share_of_the_valence-band_top_by_PBEsol+U+V_in_%": 14}, "notes_on_the_results": {"notes": ["U: Cr 6.08 eV. V: Cr–Cl 0.38 eV at 2.33 Å; Cr–O 0.93 eV at 1.98 Å and 0.74 eV at 2.03 Å.", "Raising the d levels of one Cr atom drives electrons out of its shell at 0.221 per eV with the potential held, and at 0.0961 once the other electrons have responded. U is roughly the difference of those two rates' reciprocals.", "Occupations of the natural d orbitals, out of 1: Cr, 4.13 electrons, majority 0.99 × 3, 0.34, 0.30 and minority 0.18 × 2, 0.05 × 3.", "Band gap: U and V give 2.42 eV, the same U alone gives 2.29 eV, and plain PBEsol gives 0.54 eV.", "Moments within atomic spheres, with U and V, with the same U alone and with neither, in turn: Cr 2.53, 2.55 and 2.39 μB.", "Within 0.3 eV of the k-mesh's band edges, the valence band is 69% Cl p, 17% O p and 14% Cr d, and the conduction band 81% Cr d, 8% Cl p and 3% O p. Here d is counted on the 2+ ions' orbitals.", "The valence band's top has the majority spin, by 0.77 eV, and the conduction band's bottom has the majority spin, by 2.11 eV."]}, "run_times": {"this_calculation": ["PBEsol+U+V self-consistent Hubbard parameters by DFPT with ground states and bands (6 atoms, 18 k-points, 18-point q-mesh, spin-polarised): 3.0 min on 4 vCPUs (AMD EPYC)."]}}